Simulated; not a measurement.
{"formula": "WO3", "space_group": "P-42_1m", "property": "point defect", "of": {"defect": "interstitial W"}, "method": {"name": "r²SCAN supercell at one k-point, searched from several starting structures in PBEsol, corrected for its size, and set against HSE06's band edges", "program": "VASP 6.6.1, with our DFT code for the band edges and the permittivity, and pydefect 0.10.1 for the correction", "known_error": "This sort of defect wasn't checked systematically, but donors' levels deeper than 0.1 eV were 0.4 eV from measured ones on average, and anion vacancies' 0.6 eV; formation energies were 0.5 eV off for Schottky and Frenkel pairs, nearly all in halides, and a like calculation of neutral oxygen vacancies was 0.8 eV off."}, "notes": ["Charges from +6 to +2 were calculated, in a supercell of 64 atoms whose images lie 10.7 Å apart. There, at one mean-value k-point, away from Γ, VASP relaxed eight defect structures with PBEsol, and then, with r²SCAN, the best at each charge that the defect held. A relaxation stops, often at its first step in the second functional, once it is predicted to gain under 4 meV more in the first or 8 meV in the second, and that gain is counted. One that runs out of steps may have up to 50 meV left. The size correction (after Kumagai and Oba) uses a static permittivity of 11 to 32 by axis.", "The remaining notes are on the crystal's structure and ground state.", "The gap in r²SCAN is typically 20 to 30% too narrow, by our tests."], "caution": "Some of these results are doubtful; see the notes after them.", "structure": {"cell": {"a": 7.563, "c": 3.901}, "sites": [["W", "4e", 0.2309, 0.7309, 0.0599], ["O", "4e", 0.2437, 0.7437, 0.5093], ["O", "8f", 0.0057, 0.2509, 0.005]], "relaxed_in": "r²SCAN", "starting_structure": "a calculated one from the Materials Project"}, "values": {"host_band_gap_eV": 2.48, "stable_charges": [6, 5], "further_charges_may_be_stable": true, "transition_levels": [{"charges": "+6/+5", "above_valence_band_eV": null, "below_conduction_band_eV": null}], "growth_for_these_energies": {"favours_the_defect": "most", "chemical_potentials_from_elements_at_0_K_eV": {"W": -2.8}, "in_equilibrium_with": ["solid W₉O₂₆ (structure by analogy)"]}, "opposite_growth": {"chemical_potentials_from_elements_at_0_K_eV": {"W": -5.94}, "in_equilibrium_with": ["O₂ gas at 1000 K and 1 bar"], "adds_to_formation_energy_eV": 3.13}}, "ground_state": {"method": "r²SCAN", "program": "our DFT code", "energy_above_hull_meV_per_atom": 0, "magnetic_order": "none"}, "notes_on_the_results": {"notes": ["The perfect crystal gains by a distortion that a defect or a carrier set off in another calculation, so it is probably unstable at 0 K, and these numbers are for the undistorted form.", "Aligned by the mean electrostatic potential, HSE06's valence-band top lies 0.67 eV below r²SCAN's, and its conduction-band bottom 0.28 eV above r²SCAN's, whose gap is 1.52 eV with the supercell's settings. These values leave out spin–orbit coupling, which narrows the ground state's gap by 0.07 eV. Unless it is said below, a deep level stays put while those edges move, so its depth changes by that edge's shift.", "The level (+6/+5) isn't settled: at a charge of +5, the search for a trapped electron found only one that has at most a quarter of its orbital on any one atom, and whose depth this method can't give. It isn't known whether the defect can turn negative.", "At a charge of +6, it has 6 O at 1.76 to 2.08 Å, and one O atom has moved 1.6 Å towards it.", "From its element at 0 K, whatever else that would form, it costs 2.80 eV less.", "Where W has a partly filled d or f shell, its levels are less sure, since r²SCAN misplaces such a shell. At a charge of +6 the correction for the cell's size is 1.8 eV. It takes the charge as a point, and hasn't been tested here at so high a charge, so what rests on that state is less sure than usual.", "These further numbers aren't settled. At a charge of +5 the search for a trapped electron found one that is bound by 0.18 eV, but only 22% of it lies on its leading atom. The distortion that traps the electron costs 0.53 eV, so that its light would peak at 1.76 eV.", "Whether a charge more negative than +5 is stable isn't known, since that turns on an energy that this method can't give.", "These numbers aren't settled, and are only for information. With the Fermi level at the valence-band top, the formation energy came out at −9.19 eV or less at a charge of +5, −6.97 eV or less at +4, −4.66 eV or less at +3, −2.28 eV or less at +2, 0.16 eV or less at +1 and 2.62 eV or less at 0. A bound isn't a run's energy, but that of the next charge with a weakly bound carrier added.", "O₂ is taken as no richer than at 1000 K and 1 bar, and all else is at 0 K. With the Fermi level less than 1.90 eV above the valence-band top its energy is below zero, so it would form until it had pushed the Fermi level back.", "The size correction reaches 1.8 eV, so the energy at a charge of +6 is less sure. Only its likeliest places were calculated, so a lower one may have been missed. Only the nearest neighbours are listed, so longer bonds may be left out. In such a compound of W, HSE06's gap may be too wide as well as too narrow, and the levels' depths err with it. The edges' error also passes into the formation energies of charged states, and of those with a shallow or localised carrier.", "Another form of this crystal is 4 meV per atom lower, so this one may be unstable to a distortion that this supercell can't hold."]}, "run_times": {"this_property": ["Our DFT code, r²SCAN single point (16 atoms, 54 k-points): 10 s on 4 vCPUs (AMD EPYC).", "Our DFT code, HSE06 single point with band energies (16 atoms, 54 k-points, bands at 1 k-point): 31 s on 16 vCPUs (AMD EPYC).", "Our DFT code, r²SCAN single point with band energies (16 atoms, 108 k-points, bands at 4 k-points): 14 s on 4 vCPUs (AMD EPYC).", "Our DFT code, r²SCAN DFPT Γ-point phonons, permittivity and Born charges with their ground state (16 atoms, 72 k-points, further k-points of its own for the field's response): 56 s on 16 vCPUs (AMD EPYC).", "pydefect, finite-size charge corrections, 15 runs: 1 to 3 s each on 4 vCPUs (AMD EPYC), summing to 28 s.", "Its runs, timed or not, include those on the perfect crystal, and any on an element, but not those behind its hull of competing phases."]}}